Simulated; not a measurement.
{"formula": "LiTl2SnI5", "space_group": "Cmc2_1", "property": "relaxed structure and formation energy", "method": {"name": "r²SCAN+rVV10", "program": "our DFT code"}, "notes": ["The values with spin–orbit coupling rest on a further run, with no atom moved. All the others leave it out. In our tests on six compounds, our DFT code and VASP differed by 0.01 eV per atom on average in the coupling's effect on the formation energy.", "The hull is built from a list of measured and predicted phases of these elements, in the same method. Most of those were relaxed by a learned potential and then loosely by DFT, which in a few left the potential's cell as it was.", "Without spin–orbit coupling, which lowers free atoms of Tl, Pb, Bi and Po, the cohesive energy is too high.", "A label such as Tl1 counts that element's sites, in the structure's order.", "The formation energy is relative to bcc Li, hcp Tl, grey Sn and solid I₂.", "Our list of phases has no other structure of this formula, so none was compared.", "Without spin–orbit coupling, the gap in r²SCAN+rVV10 of a halide of Tl or Pb is typically about 10% too narrow.", "With spin–orbit coupling a gap in r²SCAN+rVV10 is usually too narrow, so it needn't be nearer the real one than the gap without."], "caution": "Some of these results are doubtful; see the notes after them.", "structure": {"cell": {"a": 4.618, "b": 20.009, "c": 14.44}, "sites": [["Li", "4a", 0, 0.0537, 0], ["Tl", "4a", 0, 0.3745, 0.1085], ["Tl", "4a", 0, 0.3942, 0.7473], ["Sn", "4a", 0, 0.297, 0.4108], ["I", "4a", 0, 0.0072, 0.6647], ["I", "4a", 0, 0.1416, 0.4246], ["I", "4a", 0, 0.1895, 0.0658], ["I", "4a", 0, 0.2103, 0.7619], ["I", "4a", 0, 0.458, 0.4008]], "relaxed_in": "r²SCAN+rVV10", "before_relaxation": {"source": "a calculated one from the Alexandria database", "space_group": "Cmc2_1", "cell": {"a": 4.659, "b": 20.398, "c": 15.31}, "sites": [["Li", "4a", 0, 0.0579, 0], ["Tl", "4a", 0, 0.3724, 0.1156], ["Tl", "4a", 0, 0.4065, 0.7694], ["Sn", "4a", 0, 0.2914, 0.4054], ["I", "4a", 0, 0.0037, 0.6579], ["I", "4a", 0, 0.139, 0.4352], ["I", "4a", 0, 0.1929, 0.0492], ["I", "4a", 0, 0.2195, 0.7603], ["I", "4a", 0, 0.4517, 0.4013]]}}, "values": {"formation_energy_eV_per_atom": -0.805, "energy_above_hull_meV_per_atom": 2, "cohesive_energy_eV_per_atom": 2.7, "band_gap_eV": 2.0, "gap_is_direct": false, "least_direct_gap_eV": 2.32, "density_g_per_cm3": 5.82, "volume_Å3_per_atom": 37.06, "magnetic_order": "none", "formation_energy_with_spin_orbit_eV_per_atom": -0.755, "band_gap_with_spin_orbit_eV": 1.81, "least_direct_gap_with_spin_orbit_eV": 2.13, "dimensions_of_bonding": 3, "is_polar": true, "nearest_neighbours_Å": {"Li–I": 2.67, "Sn–I": 3.12, "Tl–I": 3.41}, "neighbours": {"Li": "4 I (1 at 2.67, 2 at 2.73 and 1 at 2.88 Å) [LiI₄ tetrahedron, angles 98 to 116°]", "Tl1": "7 I at 3.41 to 3.75 Å [2 more I at 4.50 to 4.54 Å]", "Tl2": "8 I at 3.44 to 3.87 Å", "Sn": "6 I at 3.12 to 3.23 Å [SnI₆ octahedron, angles 87 to 94°]", "I1": "1 Li at 2.67 Å and 4 Tl (2 at 3.41 and 2 at 3.44 Å)", "I2": "1 Sn at 3.12 Å and 4 Tl (2 at 3.52 and 2 at 3.53 Å)", "I3": "1 Li at 2.88 Å, 2 Sn at 3.23 Å and 3 Tl (1 at 3.75 and 2 at 3.87 Å)", "I4": "2 Sn at 3.16 Å (94° apart) and 3 Tl (2 at 3.62 and 1 at 3.69 Å)", "I5": "2 Li at 2.73 Å (116° apart), 1 Sn at 3.22 Å and 1 Tl at 3.70 Å"}, "shortest_distances_of_other_pairs_Å": {"Li–Sn": 3.99}, "lowest_mixture_of_other_formulas": [{"formula": "Tl4SnI6", "space_group": "Pbam", "share_of_atoms": 0.407, "formation_energy_eV_per_atom": -0.679, "structure_is_from": "the Materials Project"}, {"formula": "TlSnI3", "space_group": "Cmcm", "share_of_atoms": 0.37, "formation_energy_eV_per_atom": -0.613, "structure_is_from": "the Materials Project"}, {"formula": "LiI", "space_group": "Fm-3m", "share_of_atoms": 0.222, "formation_energy_eV_per_atom": -1.365, "structure_is_from": "the Materials Project"}], "energy_above_that_mixture_meV_per_atom": 2}, "notes_on_the_results": {"notes": ["DFT reaches this structure both by itself and after a learned potential has taken the relaxation's first steps. No distortion of lower symmetry was looked for, except any that an order of spins or orbitals brings, so the crystal may be unstable against one.", "The crystal's relaxation moved far from the starting structure.", "Through its 4 I, Li shares edges with 2 Tl and 2 Sn, and corners with 2 Li (Li–I–Li 116°) and 5 Tl. Through its 7 I, Tl1 shares faces with 2 Tl, edges with 4 Tl and 3 Sn, and corners with 3 Li, 4 Tl and 2 Sn. Through its 8 I, Tl2 shares faces with 2 Tl, edges with 2 Li, 4 Tl and 3 Sn, and corners with 2 Li, 4 Tl and 3 Sn. Through its 6 I, Sn shares edges with 2 Li, 6 Tl and 2 Sn, and corners with 5 Tl.", "No moments survive from a start with parallel spins.", "The band gap is indirect, from a point near k = (0.28, 1, 0) to Γ. The least direct gap lies at a point near k = (0, 1, 0.17). Here k is in the reciprocal axes of the conventional cell."], "on_the_method": {"known_error": "On compounds with a large volume per atom in our tests, it missed measured formation enthalpies by 0.06 eV per atom and volumes by 1.7% on average. Its competing phases and elements may have used any of our builds. Put on one zero, their energies agreed within 0.13 meV per atom in nine of ten, but about one magnetic run in fifty ended in another state."}}, "run_times": {"relaxation_and_ground_state": ["The learned potential PET-MAD, first guess at the structure, which DFT may not use (18 atoms): 12 s on 4 vCPUs (AMD EPYC).", "Our DFT code, r²SCAN+rVV10 single point, 2 runs (18 atoms, 20 k-points, spin-polarised): 28 to 34 s each on 16 vCPUs (Intel Xeon).", "Our DFT code, r²SCAN+rVV10 single point (18 atoms, 10 k-points): 30 s on 4 vCPUs (Intel Xeon).", "Our DFT code, r²SCAN+rVV10 relaxation, 3 runs (18 atoms): from 24 s (10 k-points, 7 steps) to 33 s (81 k-points, 2 steps) on 16 vCPUs (Intel Xeon), summing to 89 s.", "Our DFT code, r²SCAN+rVV10 single point with band energies, 3 runs (18 atoms, 20 k-points): from 25 s (bands at 27 k-points) to 34 s (bands at 28 k-points) on 16 vCPUs (Intel Xeon), summing to 88 s.", "Our DFT code, r²SCAN+rVV10+SOC single point with band energies, 2 runs (18 atoms, 10 k-points): 32 s (bands at 11 k-points) and 59 s (with a search for the band edges over many further k-points) on 16 vCPUs (Intel Xeon).", "Together these used 91 vCPU-minutes."]}}